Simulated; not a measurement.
{"formula": "Y2Ni3AlGe4", "space_group": "P-4m2", "property": "Bader charges", "method": {"name": "r²SCAN, with Bader's analysis of the density", "program": "our DFT code", "known_error": "In our tests on over 100 crystals, our DFT code's and VASP's mean charges of an element differed by 0.01 e in the median, and by about 0.3 e at most, in perchlorates, where our DFT code's match a calculation with all the electrons."}, "notes": ["Sites are numbered by element in the order of the structure's list, and are given only where an element's atoms differ by 0.05 e or more.", "A Bader charge is not an oxidation state: in a salt it's usually smaller, and in an alloy it also counts how the atoms share the space.", "Our own script averages the atoms' charges, and gives any maximum of the density on a bond between two like atoms of a non-metal or metalloid to those atoms.", "Electrons between the atoms, as in an electride, count as an atom's unless the density has a maximum there."], "structure": {"cell": {"a": 3.997, "c": 10.215}, "sites": [["Y", "2g", 0, 0.5, 0.2607], ["Ni", "1a", 0, 0, 0], ["Ni", "2g", 0, 0.5, 0.6239], ["Al", "1b", 0.5, 0.5, 0], ["Ge", "1c", 0.5, 0.5, 0.5], ["Ge", "1d", 0, 0, 0.5], ["Ge", "2g", 0, 0.5, 0.8512]], "relaxed_in": "r²SCAN", "starting_structure": "a calculated one from the Alexandria database"}, "values": {"mean_charges_e": {"Y": 1.72, "Ni": -0.58, "Al": 1.73, "Ge": -0.86}, "charges_of_unlike_sites_e": {"Ni1": -0.47, "Ni2": -0.64, "Ge1": -0.22, "Ge2": -0.21, "Ge3": -1.49}, "mean_basin_volumes_Å3": {"Y": 15.1, "Ni": 15.0, "Al": 7.9, "Ge": 20.1}}, "ground_state": {"method": "r²SCAN", "program": "our DFT code", "energy_above_hull_meV_per_atom": 37, "magnetic_order": "none"}, "run_times": {"this_property": ["Our DFT code, r²SCAN single point with Bader charges (10 atoms, 588 k-points): 45 s on 4 vCPUs (AMD EPYC)."]}}